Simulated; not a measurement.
{"formula": "RhPd4Cu5", "space_group": "P4/mmm", "property": "plasma frequency and Fermi velocity", "method": {"name": "r²SCAN", "program": "The DFT code and BoltzTraP2 26.3.1", "known_error": "In our tests on 28 metals, its plasma frequencies missed the measured ones by 13% in the median and were mostly too high, most of all in the magnets Fe and FeSn, at 1.7 and 2.6 times the measured."}, "notes": ["BoltzTraP2 interpolated the bands from 972 irreducible k-points. The sums over the Fermi surface are at 300 K, without spin–orbit coupling. The plasma frequency is Drude's, unscreened. All electrons are taken to have one mean free path λ, which isn't calculated. Correlations that make electrons heavier are left out.", "These are the figures of the magnetic order that is given, and can change much with that order.", "The remaining notes are on the crystal's structure and ground state.", "r²SCAN can give a metal moments that are too large, or that the real one lacks, and can choose the wrong order."], "caution": "The crystal's structure or ground state is in some doubt; see the notes after the results.", "structure": {"cell": {"a": 2.995, "c": 14.664}, "sites": [["Rh", "1a", 0, 0, 0], ["Pd", "2g", 0, 0, 0.1976], ["Pd", "2g", 0, 0, 0.3991], ["Cu", "1d", 0.5, 0.5, 0.5], ["Cu", "2h", 0.5, 0.5, 0.0972], ["Cu", "2h", 0.5, 0.5, 0.2988]], "relaxed_in": "r²SCAN", "starting_structure": "a calculated one from the Alexandria database"}, "values": {"plasma_frequency_eV": 5.25, "rms_fermi_velocity_1e5_m_per_s": 4.94, "resistivity_times_mean_free_path_1e-16_ohm_m2": 11.3, "lowest_plasma_frequency_eV": 5.06, "highest_plasma_frequency_eV": 5.34, "resistivity_times_mean_free_path_along_best_axis_1e-16_ohm_m2": 10.7, "resistivity_times_mean_free_path_along_worst_axis_1e-16_ohm_m2": 12.9, "spin_polarisation_of_current_percent": 33}, "ground_state": {"method": "r²SCAN", "program": "dft", "energy_above_hull_meV_per_atom": 44, "magnetic_order": "ferromagnetic", "kind_of_order_is_decided_in_this_method": false}, "notes_on_the_results": {"notes": ["The plasma frequency is 5.34 eV in the ab plane and 5.06 along c, with a root mean square of 5.25.", "The resistivity times λ is 10.7 × 10⁻¹⁶ Ω m² in the ab plane and 12.9 along c, with a harmonic mean of 11.3.", "The mean plasma frequency is 4.28 eV for the majority spin and 3.03 eV for the minority spin, which add in squares. In these sums the two spins have 0.11 and 0.46 states per eV and atom, with root-mean-square velocities of 9.05 and 3.19 × 10⁵ m/s. With one relaxation time, the current's spin polarisation is 33%, in favour of the majority spin.", "The remaining notes are on the crystal's structure and ground state.", "The magnetic order is undecided, since the lowest states are too close to rank with confidence.", "The ground state leaves out spin–orbit coupling, which is strong on Rh, and can change or remove the moments, and with them the order and any gap."]}, "run_times": {"this_property": ["r²SCAN single point with band energies, 9 runs (10 atoms, 676 k-points, spin-polarised): from 19 s (bands at 77 k-points) to 33 s (bands at 320 k-points) on 16 vCPUs, summing to 3.8 min.", "BoltzTraP2, band interpolation and Boltzmann transport, 4 runs (10 atoms): from 19 s (27 bands, 390 irreducible k-points) to 29 s (28 bands, 972 irreducible k-points) on 4 vCPUs, summing to 93 s.", "Together these used 66 vCPU-minutes."]}}